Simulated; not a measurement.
{"formula": "Ca2Pd4GeP3", "space_group": "P-4m2", "property": "relaxed structure and formation energy", "method": {"name": "r²SCAN", "program": "dft", "known_error": "On compounds other than oxides and halides in our tests, it missed measured formation enthalpies by 0.06 eV per atom and volumes by 1.6% on average. Its competing phases and elements may have used any of our builds. Put on one zero, their energies agreed within 0.13 meV per atom in nine of ten, but about one magnetic run in fifty ended in another state."}, "notes": ["A learned potential took the relaxation's first steps, and DFT finished it. No distortion of lower symmetry was looked for, except any that an order of spins or orbitals brings, so the crystal may be unstable against one.", "The hull is built from a list of measured and predicted phases of these elements, in the same method. Most of those were relaxed by a learned potential and then loosely by DFT, which in a few left the potential's cell as it was.", "In our tests the cohesive energies of 22 transition metals missed by 0.4 eV per atom on average, and a compound carries its elements' errors in proportion.", "The states at the Fermi level are averaged over about 0.1 eV.", "A label such as Pd1 counts that element's sites, in the structure's order.", "Our list of phases has no other structure of this formula, so none was compared."], "structure": {"cell": {"a": 4.157, "c": 10.125}, "sites": [["Ca", "2g", 0, 0.5, 0.2444], ["Pd", "1a", 0, 0, 0], ["Pd", "1b", 0.5, 0.5, 0], ["Pd", "2g", 0, 0.5, 0.6362], ["Ge", "1c", 0.5, 0.5, 0.5], ["P", "1d", 0, 0, 0.5], ["P", "2g", 0, 0.5, 0.8675]], "relaxed_in": "r²SCAN", "before_relaxation": {"source": "a calculated one from the Alexandria database", "space_group": "P-4m2", "cell": {"a": 4.194, "c": 10.152}, "sites": [["Ca", "2g", 0, 0.5, 0.2438], ["Pd", "1a", 0, 0, 0], ["Pd", "1b", 0.5, 0.5, 0], ["Pd", "2g", 0, 0.5, 0.637], ["Ge", "1c", 0.5, 0.5, 0.5], ["P", "1d", 0, 0, 0.5], ["P", "2g", 0, 0.5, 0.8686]]}}, "values": {"formation_energy_eV_per_atom": -0.804, "energy_above_hull_meV_per_atom": 96, "cohesive_energy_eV_per_atom": 4.26, "band_gap_eV": 0.0, "states_at_fermi_level_per_eV_per_atom": 0.5, "unenhanced_sommerfeld_coefficient_mJ_per_K2_per_mol_of_atoms": 1.17, "density_g_per_cm3": 6.37, "volume_Å3_per_atom": 17.5, "magnetic_order": "none", "dimensions_of_bonding": 3, "is_polar": false, "nearest_neighbours_Å": {"Pd–P": 2.34, "Pd–Ge": 2.49, "Ca–P": 3.15}, "neighbours": {"Ca": "6 P (4 at 3.15 and 2 at 3.32 Å), 8 Pd (4 at 3.18 and 4 at 3.23 Å) and 2 Ge at 3.32 Å [CaP₆ trigonal prism; 1 more P at 3.82 Å]", "Pd1 and Pd2": "4 P at 2.47 Å and 4 Pd at 2.94 Å [PdP₄ tetrahedron, angles 107 to 114°]", "Pd3": "3 P (1 at 2.34 and 2 at 2.49 Å) and 2 Ge at 2.49 Å [PdP₃, flat, with angles of 113 and 124°]", "Ge": "4 Pd at 2.49 Å, 4 P at 2.94 Å and 4 Ca at 3.32 Å", "P1": "4 Pd at 2.49 Å, 4 Ge at 2.94 Å and 4 Ca at 3.32 Å [distorted PPd₄Ge₄Ca₄ cuboctahedron]", "P2": "5 Pd (1 at 2.34 and 4 at 2.47 Å) and 4 Ca at 3.15 Å"}, "lowest_mixture_of_other_formulas": [{"formula": "Ca2Pd3P3", "space_group": "Immm", "share_of_atoms": 0.8, "formation_energy_eV_per_atom": -1.02, "structure_is_by_analogy": true}, {"formula": "PdGe", "space_group": "Pnma", "share_of_atoms": 0.2, "formation_energy_eV_per_atom": -0.418, "structure_is_from": "the Materials Project"}], "energy_above_that_mixture_meV_per_atom": 96}, "notes_on_the_results": {"notes": ["Through its 6 P, Ca shares faces with 2 Ca, edges with 2 Ca, 9 Pd and 2 Ge, and corners with 8 Ca (Ca–P–Ca 127 to 138°), 10 Pd and 4 Ge. Through their 4 P, Pd1 and Pd2 each share edges with 4 Ca and 4 Pd, and corners with 8 Ca and 8 Pd (Pd–P–Pd 114 to 123°). Through its 3 P, Pd3 shares edges with 5 Ca and 2 Ge, and corners with 2 Ca, 10 Pd (Pd–P–Pd 108 to 123°) and 4 Ge. Through its 4 P, Ge shares edges with 4 Ca, 4 Pd and 4 Ge, and corners with 8 Ca, 8 Pd and 4 Ge (Ge–P–Ge 180°).", "The formation energy is relative to fcc Ca, fcc Pd (ferromagnetic in r²SCAN, unlike the real metal; the moments lower that metal by about 10 meV per Pd atom), diamond Ge and black P (measured enthalpies usually start from red P or else from white P, which lies higher).", "No lower state came from starting with parallel or opposed spins."]}, "run_times": {"relaxation_and_ground_state": ["The learned potential PET-MAD, first guess at the structure, which DFT may not use (10 atoms): 17 s on 4 vCPUs (AMD EPYC).", "r²SCAN single point, 10 runs: from 10 s (10 atoms, 196 k-points, light settings) to 46 s (20 atoms, 98 k-points, spin-polarised, light settings) on 4 vCPUs (AMD EPYC), summing to 3.2 min.", "r²SCAN single point, 2 runs (20 atoms, spin-polarised, light settings): 21 s (108 k-points) and 26 s (128 k-points) on 16 vCPUs (AMD EPYC).", "r²SCAN relaxation (10 atoms, 256 k-points, 5 steps): 11 s on 16 vCPUs (AMD EPYC).", "r²SCAN single point with band energies (10 atoms, 256 k-points, bands at 126 k-points): 13 s on 16 vCPUs (AMD EPYC).", "Together these used 33 vCPU-minutes."]}}